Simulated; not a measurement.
{"formula": "Ba9Ge4O", "space_group": "I4/m", "property": "electronic permittivity and Born charges", "method": {"name": "HSE06 perturbation theory, with the ions held, on the structure from r²SCAN", "program": "dft", "known_error": "In our tests of HSE06 on 19 crystals without moments, the electronic permittivity was typically 2% from the measured one, and at worst 35% too low."}, "notes": ["The structure's stability wasn't tested in HSE06."], "caution": "Some of these results are doubtful; see the notes after them.", "structure": {"cell": {"a": 13.491, "c": 5.591}, "sites": [["Ba", "2a", 0, 0, 0], ["Ba", "8h", 0.1204, 0.3543, 0], ["Ba", "8h", 0.3289, 0.607, 0], ["Ge", "8h", 0.0993, 0.7559, 0], ["O", "2b", 0, 0, 0.5]], "relaxed_in": "r²SCAN", "starting_structure": "a calculated one, made by putting other elements into a structure from the Materials Project or the Crystallography Open Database and relaxing it with the learned potential PET-OMat"}, "values": {"electronic_permittivity": null, "refractive_index": null, "principal_refractive_indices": null, "birefringence": null, "reflectance_below_the_gap": null, "electronic_polarisability_Å3_per_formula_unit": null, "electronic_permittivity_tensor": null, "born_charges_e": null}, "ground_state": {"method": "r²SCAN", "program": "dft", "energy_above_hull_meV_per_atom": 31, "magnetic_order": "none"}, "notes_on_the_results": {"notes": ["The numbers that follow are only as calculated, and are too unsure to count as results. The response to a field didn't converge with the k-points of our usual mesh, and no finer one was run.", "Electronic permittivity ε∞, with the ions held: 14.36 in the plane of a and b and 15.20 along c, with a mean of 14.64. Well below the gap and above the vibrations, the mean gives a refractive index of 3.826, and the birefringence is 0.109, with the higher index for a field along c.", "Born charges in e, as means over directions: Ba1 +2.77 (principal values +1.88, +3.22 and +3.22), Ba2 +1.78 (principal values +1.53, +1.60 and +2.21), Ba3 +2.59 (principal values +1.92, +2.48 and +3.37), Ge −4.09 (principal values −4.59, −4.24 and −3.42), O −3.92 (principal values −4.19, −4.19 and −3.40).", "Where the gap without exact exchange is narrow or closed, as it is here, HSE06's electronic permittivity can be far off.", "The remaining notes are on the crystal's structure and ground state.", "In r²SCAN, a gap as narrow as this crystal's is often half the real one, or less."]}, "run_times": {"this_property": ["HSE06 single point (14 atoms, 24 k-points): 28 s on 16 vCPUs (AMD EPYC).", "HSE06 DFPT permittivity and Born charges with their ground state (14 atoms, 24 k-points): 29 min on 32 vCPUs (AMD EPYC).", "Together these used 16 vCPU-hours."]}}